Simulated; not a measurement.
{"formula": "YFe2B2", "space_group": "I4/mmm", "property": "vacancy", "of": {"defect": "B vacancy", "charge": 0}, "method": {"name": "r²SCAN supercell, relaxed in a fixed cell", "program": "dft", "known_error": "In 25 pure metals the vacancy's energy was 0.3 eV from the measured one on average and up to 1.1 eV off; no alloy or metallic compound was checked, and of magnetic compounds only two oxides, whose O vacancies were 0.3 and 0.9 eV too high."}, "notes": ["It is in a ferromagnetic supercell of 60 atoms that repeats every 9.8 Å.", "In the compound the chemical potential of B is at most its element's, and wherever it is lower, the vacancy costs less by as much.", "The remaining notes are on the crystal's structure and ground state.", "r²SCAN puts the magnetic metals Cr, Fe and Co too low in energy beside many of their compounds, so one that has been made can seem unstable, most of all where that element is among its competing phases.", "r²SCAN can give a metal moments that are too large, or that the real one lacks, and can choose the wrong order."], "caution": "The crystal's structure or ground state is in some doubt; see the notes after the results.", "structure": {"cell": {"a": 3.461, "c": 9.954}, "sites": [["Y", "2a", 0, 0, 0], ["Fe", "4d", 0, 0.5, 0.25], ["B", "4e", 0, 0, 0.3667]], "relaxed_in": "r²SCAN", "starting_structure": "a calculated one from the Materials Project"}, "values": {"formation_energy_with_its_atom_put_in_its_element_eV": 1.81, "the_same_with_no_atom_moved_eV": 1.95, "element_as": "α-rhombohedral B (space group R-3m)", "change_of_net_moment_muB": 2.3}, "ground_state": {"method": "r²SCAN", "program": "dft", "energy_above_hull_meV_per_atom": 48, "magnetic_order": "ferromagnetic", "kind_of_order_is_decided_in_this_method": false}, "notes_on_the_results": {"notes": ["Relaxing moves the nearest atoms: 4 Fe by under 0.01 Å.", "A learned potential (PET-OMat) gave DFT its first guess, and found no other low minimum by pushing the atoms around this vacancy.", "The remaining notes are on the crystal's structure and ground state.", "Learned potentials relaxed some other structures of this formula and put them higher, and DFT didn't calculate them, so one may still be lower.", "The magnetic order is undecided, since the lowest states are too close to rank with confidence."]}, "run_times": {"this_property": ["The learned potential PET-OMat, relaxations of a supercell with a vacancy (59 atoms, 1 defect position): 25 s on 16 vCPUs (AMD EPYC).", "r²SCAN relaxation in a fixed cell, 2 runs (3×3×3 k-mesh, spin-polarised): 2.4 min (60 atoms, 4 steps) and 2.7 min (59 atoms, 5 steps) on 16 vCPUs (Intel Xeon).", "r²SCAN single point, 3 runs (spin-polarised): from 62 s (5 atoms, 2,400 k-points) to 6.3 min (59 atoms, 200 k-points) on 16 vCPUs (Intel Xeon), summing to 8.7 min.", "r²SCAN single point (5 atoms, 324 k-points, spin-polarised): 13 s on 4 vCPUs (Intel Xeon).", "Together these used 3.8 vCPU-hours.", "Its runs, timed or not, include those on the perfect crystal, but not any shared ones behind its element's energy."]}}